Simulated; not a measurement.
{"formula": "Rb2LuSi4O10F", "space_group": "P2_1/m", "property": "vacancy", "of": {"defect": "Rb vacancy", "site": ["Rb", "2e", 0.0827, 0.25, 0.08], "charge": 0}, "method": {"name": "r²SCAN supercell, relaxed in a fixed cell", "program": "dft", "known_error": "In 25 pure metals the vacancy's energy was 0.3 eV from the measured one on average and up to 1.1 eV off, and five vacancies other than O's in compounds with a gap were 0.2 to 1.1 eV too low; no alloy or metallic compound was checked, and of magnetic compounds only two oxides, whose O vacancies were 0.3 and 0.9 eV too high."}, "notes": ["It is in a supercell of 72 atoms that repeats every 8.5 Å.", "In the compound the chemical potential of Rb is at most its element's, and wherever it is lower, the vacancy costs less by as much.", "Only the neutral defect was calculated, though in a crystal with a gap a charged one may cost less.", "An element's sites are numbered in the order in which the structure lists them.", "The remaining notes are on the crystal's structure and ground state.", "The gap in r²SCAN is typically 20 to 30% too narrow, by our tests."], "caution": "Some of these results are doubtful; see the notes after them.", "structure": {"cell": {"a": 11.683, "b": 8.537, "c": 11.854, "beta": 111.74}, "sites": [["Rb", "2e", 0.0021, 0.25, 0.4698], ["Rb", "2e", 0.0827, 0.25, 0.08], ["Rb", "2e", 0.4641, 0.25, 0.0302], ["Rb", "2e", 0.5551, 0.25, 0.4487], ["Lu", "4f", 0.2938, 0.0034, 0.7098], ["Si", "4f", 0.0172, 0.0688, 0.7542], ["Si", "4f", 0.224, 0.5675, 0.9638], ["Si", "4f", 0.2448, 0.0669, 0.3835], ["Si", "4f", 0.3866, 0.5625, 0.2281], ["O", "2e", 0.2775, 0.25, 0.3664], ["O", "2e", 0.5975, 0.25, 0.7836], ["O", "2e", 0.8183, 0.25, 0.0363], ["O", "2e", 0.9704, 0.25, 0.7466], ["O", "4f", 0.094, 0.0293, 0.8987], ["O", "4f", 0.096, 0.0335, 0.6734], ["O", "4f", 0.1054, 0.0419, 0.2831], ["O", "4f", 0.2563, 0.0239, 0.5166], ["O", "4f", 0.2734, 0.5039, 0.1044], ["O", "4f", 0.3204, 0.5394, 0.9011], ["O", "4f", 0.3418, 0.5345, 0.3424], ["O", "4f", 0.4903, 0.53, 0.7533], ["F", "2e", 0.3212, 0.25, 0.7498], ["F", "2e", 0.732, 0.25, 0.3228]], "relaxed_in": "r²SCAN", "starting_structure": "a measured one from the Crystallography Open Database"}, "values": {"formation_energy_with_its_atom_put_in_its_element_eV": 5.73, "the_same_with_no_atom_moved_eV": 5.99, "element_as": "bcc Rb (space group Im-3m)", "change_of_net_moment_muB": 1.0}, "ground_state": {"method": "r²SCAN", "program": "dft", "energy_above_hull_meV_per_atom": 0, "magnetic_order": "none"}, "notes_on_the_results": {"notes": ["Of the sites that DFT relaxed, the cheapest is Rb2.", "Relaxing moves the nearest atoms: 10 O by 0.05 Å outwards on average.", "The crystal's gap in r²SCAN is 5.44 eV, and the vacancy leaves 1.0 empty states about 0.1 eV above the valence band.", "Many real oxides, nitrides and halides trap a hole on one or two anions beside a cation's vacancy, and a functional without exact exchange tends to spread it. So such a vacancy's empty levels may lie much deeper in the gap, and nothing here shows that it is a shallow acceptor.", "A learned potential (PET-OMat) gave DFT its first guesses, and found no other low minimum by pushing the atoms around this vacancy. Also relaxed: Rb4, 0.01 eV higher (its largest move is O's 0.12 Å); Rb1, 0.10 eV higher (its largest move is F's 0.18 Å); Rb3, 0.32 eV higher (its largest move is F's 0.20 Å)."]}, "run_times": {"this_property": ["The learned potential PET-OMat, relaxations of a supercell with a vacancy (71 atoms, 4 defect positions): 3.6 min on 16 vCPUs (AMD EPYC).", "r²SCAN relaxation in a fixed cell, 9 runs (9 k-points): from 15 s (71 atoms, 5 steps) to 73 s (71 atoms, spin-polarised, 5 steps) on 16 vCPUs, summing to 7.5 min.", "r²SCAN single point, 17 runs: from 11 s (72 atoms, 18 k-points) to 92 s (71 atoms, 18 k-points, spin-polarised) on 16 vCPUs, summing to 16 min.", "Together these used 7.3 vCPU-hours.", "Its runs, timed or not, include those on the perfect crystal, but not any shared ones behind its element's energy."]}}